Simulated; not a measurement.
{"formula": "HoGa3", "space_group": "Pm-3m", "property": "plasma frequency and Fermi velocity", "method": {"name": "r²SCAN", "program": "Our DFT code and BoltzTraP2 26.3.1", "known_error": "In our tests on 28 metals, its plasma frequencies missed the measured ones by 13% in the median and were mostly too high, most of all in the magnets Fe and FeSn, at 1.7 and 2.6 times the measured."}, "notes": ["BoltzTraP2 interpolated the bands from 1632 irreducible k-points. The sums over the Fermi surface are at 300 K, without spin–orbit coupling. The plasma frequency is Drude's, unscreened. All electrons are taken to have one mean free path λ, which isn't calculated. Correlations that make electrons heavier are left out.", "The remaining notes are on the crystal's structure and ground state.", "A real form can lie above another if it is made at high pressure or temperature. DFT can also misrank two forms, as r²SCAN puts rutile above anatase, and hcp Co above bcc.", "Ho is calculated as trivalent, with its 4f electrons held in the core, so their moment and levels are left out. Its PAW file is pslibrary's, regenerated with an added f projector that was set by agreement with VASP."], "caution": "The crystal's structure or ground state is in some doubt; see the notes after the results.", "values": {"plasma_frequency_eV": 7.24, "rms_fermi_velocity_1e5_m_per_s": 9.39, "resistivity_times_mean_free_path_1e-16_ohm_m2": 9.53}, "structure": {"cell": {"a": 4.216}, "sites": [["Ho", "1a", 0, 0, 0], ["Ga", "3c", 0, 0.5, 0.5]], "relaxed_in": "r²SCAN", "starting_structure": "a measured one from the Crystallography Open Database"}, "ground_state": {"method": "r²SCAN", "program": "our DFT code", "energy_above_hull_meV_per_atom": 24, "magnetic_order_without_4f_moments": "none"}, "notes_on_the_results": {"notes": ["On their own k-mesh, these sums have 0.43 states per eV and atom at the Fermi level.", "The remaining notes are on the crystal's structure and ground state.", "The crystal lies 24 meV per atom above another structure of this formula, one from the Materials Project in space group P6_3/mmc."]}, "run_times": {"this_property": ["Our DFT code, r²SCAN single point with band energies, 8 runs (4 atoms, 686 k-points): from 5 s (bands at 56 k-points) to 14 s (bands at 650 k-points) on 4 vCPUs (AMD EPYC), summing to 76 s.", "Our DFT code, r²SCAN single point with band energies (4 atoms, 686 k-points, bands at 1,632 k-points): 10 s on 16 vCPUs (AMD EPYC).", "BoltzTraP2, band interpolation and Boltzmann transport, 5 runs (4 atoms, 2 bands): from 9 s (56 irreducible k-points) to 56 s (1,632 irreducible k-points) on 4 vCPUs (AMD EPYC), summing to 97 s.", "Together these used 14 vCPU-minutes."]}}